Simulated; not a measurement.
{"step": "MoH2(EtCp)2* + O* → MoH2(cyclo[C(CHCH3)CHCHCHCH])(EtCp)* + OH*", "covered_by": "O*, 16 in the cell, or 9.1 a nm²", "abbreviations": {"EtCp": "ethylcyclopentadienyl, C7H9"}, "face": "Mo(110)", "about": "Part of a network of reactions for the thermal atomic layer deposition of Mo on itself. The slab was cut from the crystal at rev-vdW-DF2's lattice (a = 3.149 Å), and is 6.7 Å thick, with its lowest 50% of atoms held. In rev-vdW-DF2's tests of this slab with Cl, CO and an adatom, a finer k-mesh than the energies' moved an energy of adsorption by up to 0.03 eV (1.5%), a wider cell (where the site was the same) by 0.02 eV (0.8%), and more held layers by 0.02 eV (0.9%), where the percentages are of those energies' mean size. ", "method": "Plane-wave PAW DFT in our DFT code. rev-vdW-DF2 made the structures and vibrations, from starts that learned potentials proposed, and r²SCAN+rVV10, optB88-vdW and RPBE are single points on those structures. optB88-vdW is close kin to rev-vdW-DF2, so their agreement shows little. RPBE has no dispersion, so it binds large fragments too weakly, to the slab and to each other. A star marks what is adsorbed. Energies are electronic, with no zero-point energy unless they say so. PET-MAD ran with D3 dispersion. The slab is Mo100, with its lowest 50 atoms held, in a cell of 1.75 nm² by 25 Å, with a dipole correction. Its k-mesh is 2×2 shifted for structures and 3×3 for energies, which are extrapolated from a Gaussian smearing of 0.2 eV. Each energy had a search for lower electronic states. rev-vdW-DF2's also tested for a magnet, and the other methods have spin only where it found one. In a bond or a structure the slab's atoms are marked (s) and the layer's (l), and z is from the slab's highest atom under the layer alone. Atoms count as bonded within 1.22 times the sum of their covalent radii plus 0.1 Å, and hollows of different stacking aren't told apart. Wavenumbers are with the slab held still, so by the reduced mass the stretch of a bond to one of its atoms is too low, by up to about half where that atom is much the lighter. The layer is held still too, so the stretch of a heavy atom's bond to one of its light atoms can be several times too low. The layer's copies are spectators, and whatever the equation names is added to them. Every structure has that same count, which stay whole on the slab but are arranged anew, and its energy is taken against the layer alone, as its own search arranged it, which needn't be the lowest way. What is added can squeeze the spectators into the rest of a small cell, which can cost more than on a wide face at this coverage. Only a metal atom that is added, bare or in a complex, may bond to spectators, and not if one of its ligands is their like. Any other bond to one counts as another species, and so as another step. Whether such a layer would form, or last at a process's temperature, isn't tested here. Each reactant and product is at its lowest found, in a cell of its own with the whole layer. But MoH2(EtCp)2* was sought by landing the free molecule, so a lower form may lie behind a barrier. A path may pass through such a form, and the values still count from the given one.", "the_layer_alone_in_rev-vdW-DF2": {"copies_by_their_bonds": {"O to 3 Mo": 15, "O to 4 Mo": 1}}, "search": "The learned potential PET-MAD began 18 scans and 40 guesses with the bonds half made, tried tops in 64 further arrangements of the spectators, and refined the lowest. A further search put DFT's top on the clean face among the spectators. DFT tried only the lowest few paths, and a lower one may exist. Moves between sites, of the spectators too, are taken to be faster than the step.", "known_errors": ["Against 15 barriers of small molecules on Ru, Rh, Ir and NiAl, derived from measurements (three are those of functionals that match molecular beams, one of them RPBE), the mean absolute error was 0.41 eV (46% of the mean size) in rev-vdW-DF2, 0.50 (55%) in r²SCAN+rVV10, 0.35 (39%) in optB88-vdW and 0.16 (18%) in RPBE. On average rev-vdW-DF2 put the 7 from the gas 0.56 eV (77%) too low, the 5 splittings on the surface 0.29 eV (31%) too low and the 3 recombinations 0.28 eV (22%) too high. In rev-vdW-DF2, 29 differences between them of over 0.2 eV (0.87 on average) were 58% off, and 86% had the right sign. So rev-vdW-DF2 missed our pass mark (0.2 eV and 25%, with differences under 50% off and 85% right in sign). RPBE met it. Trends between faces are barely tested. No measured case had a halogen, a precursor or a large ligand, or was on Mo or a silicide.", "In all 26 whole reactions that were checked against tabulated enthalpies (of metal halides, carbonyls and RuO₄), all four methods put the way from the gaseous precursor to the film too far uphill, by a mean 1.6 to 1.9 eV a molecule (47% to 57% of the mean size). Their spread doesn't show this error, and how it's shared among the steps is unknown.", "That check is of clean faces. Among spectators only two values were checked, water's binding among O on Ru and CO's barrier to burning among O on Rh (with 0.44 of a layer, against the measured 0.5), and the mean absolute error was 0.18 eV (20% of the mean size) in rev-vdW-DF2, 0.33 (37%) in r²SCAN+rVV10, 0.18 (21%) in optB88-vdW and 0.27 (30%) in RPBE. These are too few for a pass.", "A lower arrangement may exist. A fragment that is no step's reactant has seldom had such a start.", "Of 161 random states and tops on covered faces, a search twice as long from another seed found one lower by over 0.1 eV for 29 (18%), by 1.12 eV at most, and only a higher one for 25. It found one for 1 of the 2 that had none.", "In 14 random cases with no spin in the narrower cells, VASP's r²SCAN+rVV10 gave the saddles' heights over their two ends within 0.008 eV of this program's on average (1.0% of their mean size), and 0.04 eV at worst."], "outcome": "The top is a saddle that was converged on DFT's forces, with a negative curvature along its mode. DFT relaxations from its two sides gave the structures before and after it. Those could stop at 0.05 eV/Å, so either may be a shelf and no true minimum.", "top_above_the_reactants_eV": {"covered": {"rev-vdW-DF2": 1.26, "r²SCAN+rVV10": 1.28, "optB88-vdW": 1.28, "RPBE": 1.66, "range": "0.40 eV, 29% of their mean size (0.02 eV without RPBE)"}, "clean": {"rev-vdW-DF2": 1.36, "r²SCAN+rVV10": 1.4, "optB88-vdW": 1.42, "RPBE": 1.69}}, "rise_of_the_top_from_the_clean_face_eV": {"rev-vdW-DF2": 1.62, "r²SCAN+rVV10": 1.63, "optB88-vdW": 1.61, "RPBE": 2.14, "range": "0.53 eV, 30% of their mean size (0.02 eV without RPBE)", "signs": "agree"}, "rates": {"about": "By transition-state theory, at kT/h over the highest in free energy of the top and the two sides, with no tunnelling, diffusion or count of equivalent paths. Where two fragments meet, a constant is per site, and is to be multiplied by both coverages. The adsorbate's atoms vibrate harmonically on a rigid slab, with imaginary modes and those under 50 cm⁻¹ raised to that, which understates the entropy of what is loosely bound. They leave out the layer's own vibrations and the entropy of its arrangements. The products apart have no energy here, so no rise to them is counted.", "°C": [200, 300, 400], "forward": {"rev-vdW-DF2_zero_point_change_to_the_top_eV": -0.06, "rev-vdW-DF2_prefactor_over_the_top_at_300_°C_per_s": "2.6e+11", "log10_rate_constant_per_s": {"rev-vdW-DF2": [-1.3, 0.9, 2.4], "r²SCAN+rVV10": [-1.6, 0.6, 2.2], "optB88-vdW": [-1.6, 0.6, 2.2], "RPBE": [-5.7, -2.7, -0.6], "range": [4.4, 3.6, 3.0], "range_without_RPBE": [0.3, 0.3, 0.2]}}}, "in_rev-vdW-DF2": {"apart": {"MoH2(EtCp)2*": "Mo to 4 Mo; C to 1 Mo (×2); C to 2 Mo (×2); C to 3 Mo; H to 2 Mo; H to 1 Mo", "O*": "O to 3 Mo"}, "along_the_path": {"before": {"eV_against_the_top_on_the_structures_mesh": -1.38, "parting_C6–H8_Å": 1.1, "forming_H8–O36_Å": 2.62, "bonded": "Mo to 4 Mo; C to 1 Mo (×2); C to 2 Mo (×3); H to 1 Mo (×2); O to 3 Mo"}, "top": {"eV_against_the_top_on_the_structures_mesh": 0.0, "parting_C6–H8_Å": 1.53, "forming_H8–O36_Å": 1.19, "bonded": "Mo to 4 Mo; C to 1 Mo (×4); H to 1 Mo (×3); C to 2 Mo (×2); O to 3 Mo"}, "after": {"eV_against_the_top_on_the_structures_mesh": -0.73, "parting_C6–H8_Å": 3.03, "forming_H8–O36_Å": 0.98, "bonded": "Mo to 4 Mo; C to 1 Mo (×3); C to 2 Mo (×3); H to 1 Mo (×2); O to 3 Mo"}}, "at_the_top": {"bonds_to_the_slab_Å": {"Mo1–Mo(s)": [2.72, 2.72, 2.83, 3.28], "C6–Mo(s)": [2.53], "H8–Mo(s)": [1.98], "C9–Mo(s)": [2.39], "C10–Mo(s)": [2.23], "C12–Mo(s)": [2.31, 2.57], "C14–Mo(s)": [2.42, 2.47], "C16–Mo(s)": [2.33], "H34–Mo(s)": [1.88], "H35–Mo(s)": [1.92], "O36–Mo(s)": [2.06, 2.12, 2.19]}, "own_bonds_Å": {"C2–C6": 1.55, "C6–C9": 1.49, "Mo1–C10": 2.37, "C9–C10": 1.49, "Mo1–H11": 2.0, "C10–H11": 1.14, "C10–C12": 1.48, "C12–C14": 1.48, "C9–C16": 1.47, "C14–C16": 1.49, "C18–C22": 1.53, "Mo1–C25": 2.32, "C22–C25": 1.5, "Mo1–C26": 2.33, "C25–C26": 1.44, "Mo1–C28": 2.4, "C26–C28": 1.43, "Mo1–C30": 2.37, "C28–C30": 1.42, "Mo1–C32": 2.32, "C25–C32": 1.44, "C30–C32": 1.43, "Mo1–H34": 1.81, "Mo1–H35": 1.81, "H8–O36": 1.19}, "bader_charge_e": -1.66, "bader_charges_e": {"Mo1": 0.9, "C2": 0.02, "C6": -0.27, "C9": -0.15, "C10": -0.32, "C12": -0.23, "C14": -0.26, "C16": -0.23, "C18": 0.03, "C22": 0.07, "C25": -0.12, "C26": -0.13, "C28": -0.1, "C30": -0.12, "C32": -0.15, "O36": -1.06}, "work_function_eV": {"the_layer_alone": 5.62, "with_it": 4.52}, "wavenumbers_cm-1": "1250i 46 65 78 82 110 125 137 146 165 182 207 222 223 234 243 252 259 293 322 347 361 366 381 396 423 433 453 530 549 552 582 584 587 623 624 645 725 758 781 806 821 826 832 844 849 873 877 892 900 929 933 937 969 972 1003 1018 1024 1039 1047 1049 1055 1059 1110 1130 1136 1154 1192 1212 1221 1235 1245 1266 1288 1299 1303 1329 1345 1353 1371 1382 1394 1402 1419 1424 1436 1441 1442 1451 1457 1601 2543 2906 2913 2936 2960 2963 3000 3022 3029 3030 3035 3048 3065 3123 3137 3152 3187", "to_the_nearest_spectators_Å": ["H29–O(l) 2.27", "H7–O(l) 2.48", "H19–O(l) 2.53"], "structure_Å": "Mo1 0.00 0.00 2.12; C2 -0.13 -3.73 3.56; H3 -0.79 -2.85 3.50; H4 0.62 -3.56 4.35; H5 -0.75 -4.59 3.86; C6 0.58 -4.02 2.22; H7 1.00 -5.04 2.28; H8 -0.83 -4.30 1.72; C9 1.71 -3.09 1.89; C10 1.73 -1.62 2.06; H11 1.24 -1.27 3.03; C12 3.13 -1.19 1.90; H13 3.48 -0.29 2.42; C14 4.01 -2.38 1.82; H15 4.93 -2.39 2.41; C16 3.10 -3.56 1.82; H17 3.38 -4.49 2.31; C18 2.53 2.31 4.19; H19 2.74 2.13 3.13; H20 2.00 3.27 4.25; H21 3.49 2.44 4.71; C22 1.73 1.18 4.83; H23 2.31 0.24 4.82; H24 1.56 1.41 5.89; C25 0.38 0.93 4.21; C26 -0.43 1.86 3.47; H27 -0.14 2.85 3.15; C28 -1.70 1.26 3.24; H29 -2.55 1.73 2.77; C30 -1.69 -0.05 3.78; H31 -2.50 -0.78 3.71; C32 -0.42 -0.25 4.39; H33 -0.10 -1.14 4.93; H34 -0.61 -1.64 1.66; H35 1.51 0.88 1.61; O36 -1.89 -4.51 1.23; Mo(s) -1.31 -1.10 0.01; Mo(s) -1.98 1.48 -0.04; Mo(s) 1.49 -1.00 -0.07; Mo(s) 0.69 1.59 0.02; Mo(s) -0.37 -3.65 -0.09; Mo(s) 2.30 -3.58 -0.37; Mo(s) 4.10 -1.04 -0.19; Mo(s) 4.95 -3.49 -0.18; Mo(s) -2.22 -6.14 -0.08; Mo(s) -3.17 -3.58 -0.08; O(l) -3.59 0.69 1.02; O(l) 1.80 -7.04 1.04; O(l) 3.75 3.18 1.07"}}, "notes": ["Some of the clean face's values are from a cell of another width."], "doubts": ["Some of these results are doubtful; see the notes after them."], "notes_on_the_results": {"doubts": ["MoH2(EtCp)2* has a ring that lies on the surface, and holds its Mo by only one carbon, so it's well on the way to splitting.", "MoH2(EtCp)2* on the clean face has a ring that lies on the slab, and holds its Mo by only one carbon, so it's well on the way to splitting.", "On PET-MAD 36 of 112 starts of MoH2(EtCp)2* on the clean face broke up, so it may split as it lands. Its state is only the lowest that stayed whole."]}, "run_times": ["a search for a fragment's layers with the learned potential PET-MAD (137 atoms): 3,365 s on 16 vCPUs (AMD EPYC).", "anneals by molecular dynamics, and relaxations with a learned potential, and not DFT (116 atoms): 121 s on one shared H100.", "relaxations with a learned potential, and not DFT (116 atoms): 2 s on one shared H100.", "rev-vdW-DF2 relaxation of a slab in our DFT code, 4 runs (116 atoms): 97 to 156 s each on 16 vCPUs (AMD EPYC).", "rev-vdW-DF2 single point on a slab in our DFT code, with a search for lower electronic states, 3 runs (116 atoms): 46 to 705 s each on 16 vCPUs (AMD EPYC).", "a search for a fragment's poses with the learned potential PET-MAD (135 atoms): 2,221 s on 16 vCPUs (Intel Xeon).", "a search for a step's saddles with the learned potential PET-MAD, 3 runs (136 to 152 atoms): 780 to 5,524 s each on 16 vCPUs (AMD EPYC, Intel Xeon).", "a search for a fragment's poses among spectators with the learned potential PET-MAD (151 atoms): 2,558 s on 16 vCPUs (Intel Xeon).", "rev-vdW-DF2 search for a saddle and its ends in our DFT code, with the learned potential PET-MAD choosing the steps, 3 runs (152 atoms): 1,958 to 4,918 s each on 16 vCPUs (Intel Xeon).", "r²SCAN+rVV10 single point on a slab in our DFT code, with a search for lower electronic states, 2 runs (116 to 152 atoms): 399 to 523 s each on 16 vCPUs (AMD EPYC, Intel Xeon).", "optB88-vdW single point on a slab in our DFT code, with a search for lower electronic states, 2 runs (116 to 152 atoms): 96 to 565 s each on 16 vCPUs (AMD EPYC, Intel Xeon).", "RPBE single point on a slab in our DFT code, with a search for lower electronic states, 2 runs (116 to 152 atoms): 96 to 149 s each on 16 vCPUs (AMD EPYC, Intel Xeon).", "a run of our DFT code that needed more memory (152 atoms): 320 s on 16 vCPUs (AMD EPYC).", "rev-vdW-DF2 single point on a slab in our DFT code, with a search for lower electronic states (152 atoms): 329 s on 32 vCPUs (AMD EPYC).", "rev-vdW-DF2 force constants of an adsorbate by finite differences in our DFT code, 6 runs (152 atoms): 1,372 to 4,532 s each on 16 vCPUs (AMD EPYC, Intel Xeon)."]}